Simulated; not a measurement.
{"formula": "Sr3Mn2ScO9", "space_group": "P-3m1", "property": "orbital make-up of the electronic states", "method": {"name": "r²SCAN+U (U = 1.7 eV on Mn), with Löwdin's projections of the states", "program": "our DFT code", "known_error": "In our tests on eleven compounds of Cr to Ni, VASP's U, which acts on other orbitals than our DFT code's, gave the d states 1 to 9 points more of the valence edge, in one made the lowest empty state another band's, and moved the d states' centre up by up to 0.4 eV and the anion's p down by up to 0.6 in the five where those were compared, while another choice of orbitals often changes a share by 10 to 60% of itself."}, "notes": ["Our DFT code projects the states on free atoms' orbitals, made orthogonal by Löwdin's method, and our own script averages over energy, so counts and shares are approximate.", "A shell's centre is the mean energy of the middle 80% of its filled states, over all its element's atoms, and its marks are the means around their 10% and 90% points. Its count includes its share of the bonds, so a formally empty shell has one too.", "What a shell has below the lowest energy that is counted, as in the 2s bands of N, O and F, is left out, so its count can be short.", "Energies are from the Fermi level, and states are counted down to −12 eV. A shell may have gaps between its marks, so its centre is a mean and needn't be a level. Weight in a distant band can pull a mark far out, and the centre too.", "The U lowers the filled states of the shell that it acts on and raises the empty ones, so these figures depend on its size.", "Densities of states are of both spins, and are converged to about 5%, except beside narrow peaks and in dips. Those at the Fermi level are averaged over about 0.1 eV, so beside a steep edge they take in its tail.", "The rest of the states lies in shells that aren't named, such as most elements' outer s, or in no orbital, as between the atoms. Most metals' empty p shells aren't projected on, so their neighbours' counts and shares take in part of that weight.", "The empty d shell of Sr is projected on for the shares, and not for the counts.", "The d shells of Sr and Sc are wide enough to take in part of the neighbours' states, so their weight in the filled states and at the Fermi level can be too high.", "The remaining notes are on the crystal's structure and ground state.", "r²SCAN+U can choose the wrong magnetic order, or give one to a crystal that really has none."], "caution": "The crystal's structure or ground state is in some doubt; see the notes after the results.", "structure": {"cell": {"a": 5.504, "c": 6.763}, "sites": [["Sr", "1a", 0, 0, 0], ["Sr", "2d", "1/3", "2/3", 0.3268], ["Mn", "2d", "1/3", "2/3", 0.8339], ["Sc", "1b", 0, 0, 0.5], ["O", "3e", 0.5, 0, 0], ["O", "6i", 0.1743, 0.8257, 0.6782]], "relaxed_in": "r²SCAN+U (U = 1.7 eV on Mn)", "starting_structure": "a calculated one from the Alexandria database"}, "values": {"filled_shells": {"Mn 3d": {"electrons_per_atom": 4.8, "centre_eV": -3.81, "lower_mark_eV": -5.2, "upper_mark_eV": -0.9}, "Sc 3d": {"electrons_per_atom": 1.3, "centre_eV": -2.88, "lower_mark_eV": -4.4, "upper_mark_eV": -1.2}, "O 2p": {"electrons_per_atom": 5.1, "centre_eV": -2.21, "lower_mark_eV": -4.6, "upper_mark_eV": -0.6}}, "states_at_the_fermi_level_per_eV_per_atom": 0.23, "mean_states_per_eV_per_atom_in_ranges_from_the_fermi_level": {"−1.5 to 0 eV": 0.94, "−0.3 to 0 eV": 0.27, "0 to 0.3 eV": 0.21, "0 to 1.5 eV": 0.045}, "shares_at_the_fermi_level_percent": {"O 2p": 96, "Sr 4d": 2, "the rest": 1}, "states_at_the_fermi_level_per_eV_per_atom_of_its_element": {"Sr 4d": 0.027, "Mn 3d": 0.004, "Sc 3d": 0.004, "O 2p": 0.38}}, "ground_state": {"method": "r²SCAN+U", "program": "our DFT code", "energy_above_hull_meV_per_atom": 17, "magnetic_order": "ferromagnetic"}, "notes_on_the_results": {"notes": ["Within 1.5 eV of the Fermi level the density of states, per eV and atom and averaged over about 0.1 eV, is highest (1.48) at −0.85 eV. It stays above half of that from −1.58 to −0.38 eV, which reaches beyond those 1.5 eV. Within 1.5 eV of the Fermi level it is lowest (0.000) at +1.10 eV.", "The remaining notes are on the crystal's structure and ground state.", "The Mn ions lie on a symmetry axis and, by a rough count from the net moment, may have their d level partly filled. Uniform strains that split it led to no clearly lower state, but no run started from a Jahn–Teller distortion that alternates from ion to ion. So r²SCAN+U could have missed a gap that needs such a distortion, or an order of the orbitals or charges.", "The electrons with a U may settle in several states, and this is the lowest that a search found in this cell.", "The ground state's Fermi level lies about 0.3 eV below a gap of about 1.5 eV, with 1 hole between them for every 15 atoms.", "The crystal comes out as a metal with its U, which suits insulators: a U favours moments, and an order of charges or orbitals that would open a gap can be missed."]}, "run_times": {"this_property": ["Our DFT code, r²SCAN+U single point with density of states, 2 runs (15 atoms, 384 k-points, 1,960-point k-mesh for the density of states, spin-polarised): 49 to 50 s each on 16 vCPUs (AMD EPYC).", "Of these, the runs added for the analysis of the shells (methods run: r²SCAN+U) used 13 vCPU-minutes.", "Of these, the runs added for the analysis of the Fermi level (methods run: r²SCAN+U) used 13 vCPU-minutes.", "A calculation may also rest on runs that weren't added for it."]}}